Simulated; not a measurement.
{"formula": "Ca2MnVO6", "space_group": "P-1", "property": "altermagnetism and spin splitting", "method": {"name": "r²SCAN+U (U = 1.7 eV on Mn and 1 eV on V)", "program": "dft", "known_error": "Its classing of a given order agreed with a second analysis for all 137 antiferromagnets in our tests, so it is as sure as the calculated order and structure."}, "notes": ["The remaining notes are on the crystal's structure and ground state.", "r²SCAN+U can choose the wrong magnetic order, or give one to a crystal that really has none.", "With a U, an order of the d orbitals can distort a crystal far more than it really does."], "caution": "The crystal's structure or ground state is in some doubt; see the notes after the results.", "values": {"is_altermagnet": false, "largest_spin_moment_within_a_sphere_μB": 3.26}, "structure": {"cell": {"a": 5.36, "b": 5.469, "c": 7.422, "alpha": 89.66, "beta": 89.68, "gamma": 87.01}, "sites": [["Ca", "2i", 0.004, 0.5492, 0.2492], ["Ca", "2i", 0.4888, 0.046, 0.2497], ["Mn", "1a", 0, 0, 0], ["Mn", "1h", 0.5, 0.5, 0.5], ["V", "1b", 0, 0, 0.5], ["V", "1e", 0.5, 0.5, 0], ["O", "2i", 0.0783, 0.0188, 0.7484], ["O", "2i", 0.1839, 0.2696, 0.4577], ["O", "2i", 0.2285, 0.3138, 0.0379], ["O", "2i", 0.2912, 0.7938, 0.4589], ["O", "2i", 0.2958, 0.7907, 0.0408], ["O", "2i", 0.4234, 0.5216, 0.7515]], "relaxed_in": "r²SCAN+U (U = 1.7 eV on Mn and 1 eV on V)", "starting_structure": "a calculated one from the Alexandria database"}, "ground_state": {"method": "r²SCAN+U", "program": "dft", "energy_above_hull_meV_per_atom": 68, "magnetic_order": "antiferromagnetic"}, "notes_on_the_results": {"notes": ["In the calculated order, spins are parallel out to 5.26 Å, and opposed in all of the Mn1–Mn1 pairs at 5.36 Å and in all of the Mn2–Mn2 pairs at 5.36 Å. An element's sites are numbered as they come in the structure. The real crystal's pattern can be another.", "It isn't an altermagnet, since a translation takes one spin's atoms to the other's, which makes the two spins' bands the same at every k-point. Of the orders that were searched, the best altermagnet lies 6.4 meV per Mn higher. That compares the best order of each sort on the structure and k-points of the search's rougher runs, and so leaves out what each gains by relaxing.", "The remaining notes are on the crystal's structure and ground state.", "The crystal's relaxation began in space group P2_1/c with 20 atoms in the primitive cell, and didn't keep that symmetry.", "Against the structure on which the magnetic orders were first compared, the lowest one's relaxation strains the crystal by up to 2.8% and shifts atoms by up to 0.09 Å.", "The crystal comes out as a metal with its U, which suits insulators: a U favours moments, and an order of charges or orbitals that would open a gap can be missed."]}}